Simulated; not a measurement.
{"formula": "NbVO4", "space_group": "C2/m", "property": "surface energy and band edges", "of": {"face": "(0 1 0)", "termination": "NbVO4, with NbVO4 at 1.91 Å beneath it as cut"}, "method": {"name": "r²SCAN+U (U = 1 eV on V) on a slab, with HSE06 for the band edges that are marked so", "program": "dft", "known_error": "Magnets with a gap are untested, and on ten faces of other crystals ionisation energies were on average 0.8 eV too low in r²SCAN and 0.4 eV off in HSE06, and up to 1.7 and 1.1 too low. No slab in those tests had a U."}, "notes": ["The slab was started in the crystal's magnetic order, and no other was tried at the face.", "The band edges are the crystal's own, and leave out the face's states in the gap.", "The moments are sizes, for each element's outermost atoms, however deep those lie. Each is within a sphere whose radius is about 0.4 of its atom's shortest bond, so a change in that bond at the face changes the value by that alone.", "The cut breaks 5.0 Nb–O (1.97 to 1.98 Å) and 5.0 V–O (1.99 Å) bonds per nm², for the two new faces together.", "The slab is bare and stoichiometric. A learned potential (PET-OMat) chose its cut and starting positions, from which r²SCAN+U relaxed it, with its middle held. A reconstruction may have been missed.", "The remaining notes are on the crystal's structure and ground state.", "In our tests on oxides, the gap in r²SCAN with a U missed measured ones by 0.5 eV on average, and was about as often too wide as too narrow.", "r²SCAN+U can choose the wrong magnetic order, or give one to a crystal that really has none."], "caution": "Some of these results are doubtful; see the notes after them.", "values": {"surface_energy_J_per_m2": 1.0, "ionisation_energy_eV": 5.11, "electron_affinity_eV": 3.64, "ionisation_energy_hse06_eV": 5.96, "electron_affinity_hse06_eV": 3.06, "gap_at_face_eV": 1.34, "filled_surface_states_above_valence_top_eV": 0.14, "tensile_surface_stress_averaged_over_directions_N_per_m": 2.2, "outer_atoms_move_out_from_slab_middle_A": {"V": 0.01, "O": {"least": -0.03, "greatest": 0.3}, "Nb": -0.08}, "moment_within_spheres_of_topmost_atoms_μB": {"V": 1.44}, "their_moment_within_spheres_in_the_crystal_μB": {"V": 1.47}}, "structure": {"cell": {"a": 12.576, "b": 3.825, "c": 6.707, "beta": 107.75}, "sites": [["Nb", "4i", 0.1028, 0, 0.229], ["V", "4i", 0.1998, 0, 0.812], ["O", "4i", 0.0537, 0, 0.8631], ["O", "4i", 0.1398, 0, 0.5104], ["O", "4i", 0.2559, 0, 0.1423], ["O", "4i", 0.3646, 0, 0.7974]], "relaxed_in": "r²SCAN+U (U = 1 eV on V)", "starting_structure": "a calculated one from the Alexandria database", "slab": {"atoms": 216, "thickness_A": 17.2, "surface_cell": {"a": 6.71, "b": 23.97, "gamma": 92.3}}}, "ground_state": {"method": "r²SCAN+U", "program": "dft", "energy_above_hull_meV_per_atom": 0, "magnetic_order": "antiferromagnetic"}, "notes_on_the_results": {"notes": ["In HSE06 the crystal and the slab may have their open shells in different states, so its band edges are less sure.", "In the slab's middle, the orbitals that have a U started from the crystal's own filling. Near its faces they went on from a thinner slab's, which had started from that too. The free atoms were slightly shaken. Some or all of the outer V ions ended in another filling than the crystal's. The outer ions' other fillings weren't searched, and one may lie lower.", "Another cut of this face gives 1.0 J/m²."]}, "run_times": {"this_property": ["The learned potential PET-OMat, first guess at the structure, which DFT may not use (24 atoms): 8 s on 4 vCPUs (Intel Xeon).", "The learned potential PET-OMat, screening and relaxations of candidate slabs, 5 runs: from 10 s (at most 96 atoms) to 9.4 min (at most 96 atoms, 12 faces) on 16 vCPUs, summing to 20 min.", "r²SCAN+U relaxation in a fixed cell, 10 runs (spin-polarised): from 37 s (24 atoms, 39 k-points, 5 steps) to 15 min (144 atoms, 3 k-points, cell with vacuum, 7 steps) on 16 vCPUs, summing to 42 min.", "r²SCAN+U relaxation in a fixed cell, 2 runs (216 atoms, spin-polarised, cell with vacuum): 7.3 min (3 k-points, 7 steps) and 8.0 min (4 k-points, 6 steps) on 32 vCPUs (AMD EPYC).", "r²SCAN+U single point, 15 runs (spin-polarised): from 10 s (24 atoms, 48 k-points) to 4.3 min (144 atoms, 10 k-points, cell with vacuum) on 16 vCPUs, summing to 20 min.", "r²SCAN+U single point (216 atoms, 10 k-points, spin-polarised, cell with vacuum): 7.8 min on 32 vCPUs (AMD EPYC).", "r²SCAN+U single point with band energies, 4 runs (spin-polarised): from 13 s (24 atoms, 24 k-points, bands at 1 k-point) to 14 min (216 atoms, 3 k-points, bands at 11 k-points, cell with vacuum) on 16 vCPUs (AMD EPYC), summing to 19 min.", "r²SCAN+U single point with band energies (216 atoms, 10 k-points, bands at 11 k-points, spin-polarised, cell with vacuum): 12 min on 32 vCPUs (AMD EPYC).", "HSE06 single point with band energies (24 atoms, 24 k-points, bands at 5 k-points, spin-polarised): 72 s on 16 vCPUs (AMD EPYC).", "HSE06 single point, 2 runs (48 atoms, 4 k-points, spin-polarised, cell with vacuum): 37 to 40 min each on 16 vCPUs (AMD EPYC).", "HSE06 single point (144 atoms, 2 k-points, spin-polarised, cell with vacuum): 6.2 h on 32 vCPUs (Intel Xeon).", "HSE06 single point, with its SCF unconverged, 2 runs (144 atoms, spin-polarised, cell with vacuum): 36 min (2 k-points) and 40 min (3 k-points) on 32 vCPUs.", "HSE06 single point, out of memory (144 atoms, 3 k-points, spin-polarised, cell with vacuum): 26 s on 16 vCPUs (AMD EPYC).", "Together these used 304 vCPU-hours.", "These runs were for 4 cuts of its faces together."]}}